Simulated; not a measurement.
{"formula": "VCoRhGa", "space_group": "F-43m", "property": "Bader charges", "method": {"name": "r²SCAN, with Bader's analysis of the density", "program": "our DFT code", "known_error": "In our tests on over 100 crystals, our DFT code's and VASP's mean charges of an element differed by 0.01 e in the median, and by about 0.3 e at most, in perchlorates, where our DFT code's match a calculation with all the electrons."}, "notes": ["A Bader charge is not an oxidation state: in a salt it's usually smaller, and in an alloy it also counts how the atoms share the space.", "Our own script averages the atoms' charges, and gives any maximum of the density on a bond between two like atoms of a non-metal or metalloid to those atoms.", "Electrons between the atoms, as in an electride, count as an atom's unless the density has a maximum there.", "The remaining notes are on the crystal's structure and ground state.", "r²SCAN puts the magnetic metals Cr, Fe and Co too low in energy beside many of their compounds, so one that has been made can seem unstable, most of all where that element is among its competing phases.", "r²SCAN can give a metal moments that are too large, or that the real one lacks, and can choose the wrong order."], "values": {"mean_charges_e": {"V": 1.15, "Co": -0.21, "Rh": -1.18, "Ga": 0.24}, "mean_basin_volumes_Å3": {"V": 9.6, "Co": 12.3, "Rh": 17.6, "Ga": 12.0}}, "structure": {"cell": {"a": 5.903}, "sites": [["V", "4a", 0, 0, 0], ["Co", "4c", 0.25, 0.25, 0.25], ["Rh", "4d", 0.75, 0.75, 0.75], ["Ga", "4b", 0.5, 0.5, 0.5]], "relaxed_in": "r²SCAN", "starting_structure": "a calculated one from the Open Quantum Materials Database"}, "ground_state": {"method": "r²SCAN", "program": "our DFT code", "energy_above_hull_meV_per_atom": 12, "magnetic_order": "ferromagnetic"}, "run_times": {"this_property": ["Our DFT code, r²SCAN single point with Bader charges (4 atoms, 16×16×16 k-mesh, spin-polarised): 80 s on 4 vCPUs (Intel Xeon)."]}}